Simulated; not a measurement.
{"formula": "Cd5TeSe4", "space_group": "P3m1", "property": "effective masses", "method": {"name": "r²SCAN+rVV10 without spin–orbit coupling or phonons, as the bare bands' conductivity masses, averaged over each edge's carriers at 300 K", "program": "The DFT code and BoltzTraP2 26.3.1", "known_error": "In our tests against HSE06 with spin–orbit coupling, r²SCAN's mean masses were 8% off for the electrons of 12 semiconductors and 13% off for the holes of nine, which were mostly too light."}, "notes": ["A carrier's mass is the harmonic mean over directions.", "The distance to the next band is the least at one k-point, among the states within 0.1 eV of the edge.", "Spin–orbit coupling on its heavy atoms can change the masses markedly.", "Spin–orbit coupling splits a degenerate valence top, and can make the holes' density-of-states mass lighter.", "Values are capped at 50 mₑ. A heavier mass is only rough, and the interpolation's noise can make it far too light.", "The remaining notes are on the crystal's structure and ground state.", "The ground state's band edges weren't searched for again with spin–orbit coupling, so its gap with that may be too wide. The ground state's two gaps alone don't show whether spin–orbit coupling has inverted the bands.", "With spin–orbit coupling a gap in r²SCAN+rVV10 is usually too narrow, unless the bands are inverted, so it needn't be nearer the real one than the gap without."], "caution": "The crystal's structure or ground state is in some doubt; see the notes after the results.", "values": {"electron_mass_mₑ": 0.11, "electron_masses_by_direction_mₑ": {"in the ab plane": 0.11, "along c": 0.1}, "electron_density_of_states_mass_mₑ": 0.099, "effective_density_of_conduction_states_at_300_K_per_cm3": 7.8e+17, "conduction_bottom_at": "Γ", "distance_to_the_next_conduction_band_eV": 0.43, "hole_mass_mₑ": 0.8, "hole_masses_by_direction_mₑ": {"in the ab plane": 0.53, "along c": "over 50"}, "hole_density_of_states_mass_mₑ": 1.2, "effective_density_of_valence_states_at_300_K_per_cm3": 3.2e+19, "valence_top_at": "Γ", "distance_to_the_next_valence_band_eV": 0.0}, "structure": {"cell": {"a": 4.374, "c": 35.711}, "sites": [["Cd", "1a", 0, 0, 0], ["Cd", "1a", 0, 0, 0.1949], ["Cd", "1a", 0, 0, 0.3898], ["Cd", "1a", 0, 0, 0.5847], ["Cd", "1a", 0, 0, 0.7922], ["Cd", "1b", "1/3", "2/3", 0.0975], ["Cd", "1b", "1/3", "2/3", 0.2923], ["Cd", "1b", "1/3", "2/3", 0.4872], ["Cd", "1b", "1/3", "2/3", 0.6817], ["Cd", "1b", "1/3", "2/3", 0.8895], ["Te", "1a", 0, 0, 0.7133], ["Te", "1a", 0, 0, 0.921], ["Se", "1a", 0, 0, 0.1207], ["Se", "1a", 0, 0, 0.3155], ["Se", "1a", 0, 0, 0.5104], ["Se", "1b", "1/3", "2/3", 0.0233], ["Se", "1b", "1/3", "2/3", 0.2181], ["Se", "1b", "1/3", "2/3", 0.413], ["Se", "1b", "1/3", "2/3", 0.6078], ["Se", "1b", "1/3", "2/3", 0.8156]], "relaxed_in": "r²SCAN+rVV10", "starting_structure": "a calculated one from the Alexandria database"}, "ground_state": {"method": "r²SCAN+rVV10", "program": "dft", "energy_above_hull_meV_per_atom": 12, "magnetic_order": "none"}, "notes_on_the_results": {"notes": ["Holes, whose edge lies at Γ: 0.53 mₑ in the ab plane and 670 along c, with a harmonic mean of 0.80. Their density-of-states mass, with all bands and valleys, is 1.16 mₑ. Two bands meet at the edge.", "The remaining notes are on the crystal's structure and ground state.", "In r²SCAN+rVV10, a gap as narrow as this crystal's is often half the real one, or less."]}, "run_times": {"this_property": ["r²SCAN+rVV10 single point with band energies, 6 runs (20 atoms, 49 k-points): from 20 s (bands at 19 k-points) to 2.2 min (bands at 320 k-points) on 16 vCPUs (AMD EPYC), summing to 6.2 min.", "r²SCAN+rVV10 single point with band energies (20 atoms, 49 k-points, bands at 1 k-point): 39 s on 4 vCPUs (AMD EPYC).", "BoltzTraP2, band interpolation and Boltzmann transport (20 atoms, 6 bands, 149 irreducible k-points): 7 s on 4 vCPUs (AMD EPYC).", "Together these used 1.7 vCPU-hours."]}}